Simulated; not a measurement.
{"series": "The ions of Mo(CO)₄₋ₙ(PF3)ₙ, in the gas", "what_changes": "the number of CO ligands that PF3 replaces, n", "about": "These values are gathered from the members' own records, and the series may have further members that aren't given here. A pair of members is compared in the methods that have both. The methods disagree on it if two put it in opposite orders, each by more than any stated margin, and it's otherwise too close to tell if one is within that margin. Signs are counted likewise. A percentage is null where the mean size is within the margin. Agreement between methods doesn't show that they're right.", "quantities": [{"quantity": "the vertical ionisation energy, in eV", "methods_and_checks": ["Single points in PySCF, in a triple-zeta basis with diffuse functions (quadruple zeta for CCSD(T)), on ωB97X-D3(BJ) structures, with a shared spin–orbit shift and, unless the value is vertical, zero-point energy. A member may never have been made. The check that follows covers only the members that are marked as within it. On 24 measured vertical ionisation energies of transition metals' compounds (d⁰ and d¹⁰ halides and oxides, metallocenes and two carbonyls), ωB97M-V is off by a mean of 0.22 eV (2.3%), which passes the limit of 5% that was set beforehand, as do its trends."], "members": [{"member": "Mo(CO)3(PF3)", "ωB97M-V": 8.3, "PBE0-D3(BJ)": 8.52, "r²SCAN-D4": 8.59, "B2GP-PLYP-D3(BJ)": 8.68}, {"member": "Mo(PF3)4", "ωB97M-V": 8.81, "PBE0-D3(BJ)": 8.89, "r²SCAN-D4": 8.81, "B2GP-PLYP-D3(BJ)": 9.16}], "agreement": {"margin": 0.05, "all methods": {"on_each_member's_sign": {"agree": 2, "disagree": 0}, "on_each_pair's_order": {"agree": 1, "disagree": 0}}, "PBE0-D3(BJ) against ωB97M-V": {"on_each_member's_sign": {"agree": 2, "disagree": 0}, "on_each_pair's_order": {"agree": 1, "disagree": 0}, "mean_difference": 0.15, "mean_absolute_difference_as_percent_of_the_mean_size": 1.8, "mean_absolute_difference_in_changes_between_members_as_percent_of_their_mean_size": 27.5}, "r²SCAN-D4 against ωB97M-V": {"on_each_member's_sign": {"agree": 2, "disagree": 0}, "on_each_pair's_order": {"agree": 1, "disagree": 0}, "mean_difference": 0.145, "mean_absolute_difference_as_percent_of_the_mean_size": 1.7, "mean_absolute_difference_in_changes_between_members_as_percent_of_their_mean_size": 56.9}, "B2GP-PLYP-D3(BJ) against ωB97M-V": {"on_each_member's_sign": {"agree": 2, "disagree": 0}, "on_each_pair's_order": {"agree": 1, "disagree": 0}, "mean_difference": 0.365, "mean_absolute_difference_as_percent_of_the_mean_size": 4.3, "mean_absolute_difference_in_changes_between_members_as_percent_of_their_mean_size": 5.9}}}, {"quantity": "the adiabatic ionisation energy, in eV", "methods_and_checks": ["Single points in PySCF, in a triple-zeta basis with diffuse functions (quadruple zeta for CCSD(T)), on ωB97X-D3(BJ) structures, with a shared spin–orbit shift and, unless the value is vertical, zero-point energy. A member may never have been made. Each ion has the lowest form that any start reached. Other isomers weren't searched for, and may lie lower. The check that follows covers only the members that are marked as within it. On 23 measured adiabatic ionisation energies of transition metals' compounds (small oxides, carbonyls, Cp compounds and three monofluorides), ωB97M-V is off by a mean of 0.22 eV (2.9%), which passes the limit of 5% that was set beforehand, as do its trends."], "members": [{"member": "Mo(CO)3(PF3)", "note": "ωB97M-V lies 0.33 eV outside the other functionals' range for this value, so the main value is unsure. In smaller compounds of transition metals where it did so, CCSD(T) usually lay towards the others.", "ωB97M-V": 7.81, "PBE0-D3(BJ)": 8.15, "r²SCAN-D4": 8.24, "B2GP-PLYP-D3(BJ)": 8.3}, {"member": "Mo(PF3)4", "ωB97M-V": 8.06, "PBE0-D3(BJ)": 8.19, "r²SCAN-D4": 8.2, "B2GP-PLYP-D3(BJ)": 8.45}], "agreement": {"margin": 0.05, "all methods": {"on_each_member's_sign": {"agree": 2, "disagree": 0}, "on_each_pair's_order": {"agree": 0, "disagree": 0, "too_close_to_tell": 1}}, "PBE0-D3(BJ) against ωB97M-V": {"on_each_member's_sign": {"agree": 2, "disagree": 0}, "on_each_pair's_order": {"agree": 0, "disagree": 0, "too_close_to_tell": 1}, "mean_difference": 0.235, "mean_absolute_difference_as_percent_of_the_mean_size": 3.0, "mean_absolute_difference_in_changes_between_members_as_percent_of_their_mean_size": 84.0}, "r²SCAN-D4 against ωB97M-V": {"on_each_member's_sign": {"agree": 2, "disagree": 0}, "on_each_pair's_order": {"agree": 0, "disagree": 0, "too_close_to_tell": 1}, "mean_difference": 0.285, "mean_absolute_difference_as_percent_of_the_mean_size": 3.6, "mean_absolute_difference_in_changes_between_members_as_percent_of_their_mean_size": 116.0}, "B2GP-PLYP-D3(BJ) against ωB97M-V": {"on_each_member's_sign": {"agree": 2, "disagree": 0}, "on_each_pair's_order": {"agree": 1, "disagree": 0}, "mean_difference": 0.44, "mean_absolute_difference_as_percent_of_the_mean_size": 5.5, "mean_absolute_difference_in_changes_between_members_as_percent_of_their_mean_size": 40.0}}}, {"quantity": "the adiabatic electron affinity, in eV", "methods_and_checks": ["Single points in PySCF, in a triple-zeta basis with diffuse functions (quadruple zeta for CCSD(T)), on ωB97X-D3(BJ) structures, with a shared spin–orbit shift and, unless the value is vertical, zero-point energy. A member may never have been made. Each ion has the lowest form that any start reached. Other isomers weren't searched for, and may lie lower. The check that follows covers only the members that are marked as within it. On 36 measured adiabatic electron affinities of transition metals' compounds (mostly oxides and carbonyls, with only two halides), ωB97M-V is off by a mean of 0.20 eV (9.8%), which passes the limit of 12% that was set beforehand, as do its trends."], "members": [{"member": "Mo(CO)3(PF3)", "ωB97M-V": 1.73, "PBE0-D3(BJ)": 1.87, "r²SCAN-D4": 1.99, "B2GP-PLYP-D3(BJ)": 1.89}, {"member": "Mo(PF3)4", "ωB97M-V": 2.24, "PBE0-D3(BJ)": 2.32, "r²SCAN-D4": 2.37, "B2GP-PLYP-D3(BJ)": 2.36}], "agreement": {"margin": 0.05, "all methods": {"on_each_member's_sign": {"agree": 2, "disagree": 0}, "on_each_pair's_order": {"agree": 1, "disagree": 0}}, "PBE0-D3(BJ) against ωB97M-V": {"on_each_member's_sign": {"agree": 2, "disagree": 0}, "on_each_pair's_order": {"agree": 1, "disagree": 0}, "mean_difference": 0.11, "mean_absolute_difference_as_percent_of_the_mean_size": 5.5, "mean_absolute_difference_in_changes_between_members_as_percent_of_their_mean_size": 11.8}, "r²SCAN-D4 against ωB97M-V": {"on_each_member's_sign": {"agree": 2, "disagree": 0}, "on_each_pair's_order": {"agree": 1, "disagree": 0}, "mean_difference": 0.195, "mean_absolute_difference_as_percent_of_the_mean_size": 9.8, "mean_absolute_difference_in_changes_between_members_as_percent_of_their_mean_size": 25.5}, "B2GP-PLYP-D3(BJ) against ωB97M-V": {"on_each_member's_sign": {"agree": 2, "disagree": 0}, "on_each_pair's_order": {"agree": 1, "disagree": 0}, "mean_difference": 0.14, "mean_absolute_difference_as_percent_of_the_mean_size": 7.1, "mean_absolute_difference_in_changes_between_members_as_percent_of_their_mean_size": 7.8}}}, {"quantity": "the peak of the total cross section for ionisation by electrons, in Å²", "methods_and_checks": ["The binary-encounter-Bethe (BEB) model, on PySCF's Hartree–Fock orbitals with its threshold moved to DFT's ionisation energy, or on G₀W₀'s levels from ωB97X-D3(BJ). Both have core potentials beyond Ne. On 1 measured peak cross section of a transition metal's compound, BEB on Hartree–Fock's levels is off by 0.30 Å² (2.0%), but that is too few to judge."], "members": [{"member": "Mo(CO)3(PF3)", "BEB on Hartree–Fock's levels": 18.1, "BEB on G₀W₀'s levels": 21.2}, {"member": "Mo(PF3)4", "BEB on Hartree–Fock's levels": 24.5, "BEB on G₀W₀'s levels": 29.5}], "agreement": {"BEB on G₀W₀'s levels against BEB on Hartree–Fock's levels": {"on_each_member's_sign": {"agree": 2, "disagree": 0}, "on_each_pair's_order": {"agree": 1, "disagree": 0}, "mean_difference": 4.05, "mean_absolute_difference_as_percent_of_the_mean_size": 19.0, "mean_absolute_difference_in_changes_between_members_as_percent_of_their_mean_size": 29.7}}}, {"quantity": "the mean static electronic polarisability, in Å³", "methods_and_checks": ["ωB97M-V without its VV10 term, in PySCF, with all electrons in x2c-TZVPPall and diffuse functions. The polarisability is the electronic part alone, from the dipole in small static fields. The check that follows covers only the members that are marked as within it. On 16 measured polarisabilities (of hydrides, halides, three metallocenes and OsO4), ωB97M-V is off by a mean of 0.31 Å³ (3.6%), which passes the limit of 6% that was set beforehand, as do its trends."], "members": [{"member": "Mo(CO)3(PF3)", "ωB97M-V": 17.0}, {"member": "Mo(PF3)4", "ωB97M-V": 20.5}]}]}